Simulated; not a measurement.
{"formula": "CsRb2YCl6", "space_group": "P2_1/c", "property": "electric field gradients and quadrupole couplings", "method": {"name": "r²SCAN+rVV10", "program": "dft", "known_error": "In our tests on 74 crystals, 83 quadrupole couplings of various elements lay typically 10% from the measured ones, and within 25% four times in five, though small ones can be far off."}, "notes": ["The gradients are for atoms at rest. Vzz is the tensor's principal value of largest size. A coupling is the size of eQVzz/h, for the isotope's tabulated quadrupole moment Q (Stone, IAEA, INDC(NDS)-0833, 2021). A site's number counts its element's sites in the structure's order.", "The remaining notes are on the crystal's structure and ground state.", "The gap of a halide in r²SCAN+rVV10 is typically 25 to 35% too narrow, by our tests."], "caution": "Some of these results are doubtful; see the notes after them.", "structure": {"cell": {"a": 7.643, "b": 8.411, "c": 12.624, "beta": 122.26}, "sites": [["Cs", "2a", 0, 0, 0], ["Rb", "4e", 0.2046, 0.0777, 0.7384], ["Y", "2d", 0.5, 0, 0.5], ["Cl", "4e", 0.1702, 0.1618, 0.4518], ["Cl", "4e", 0.263, 0.7427, 0.4057], ["Cl", "4e", 0.4297, 0.0817, 0.2792]], "relaxed_in": "r²SCAN+rVV10", "starting_structure": "a calculated one from the Alexandria database"}, "values": {"sites": {"Cs": {"Vzz_1e21_V_per_m2": -5.72, "asymmetry": 0.98, "isotope": "133Cs", "quadrupole_coupling_size_MHz": 0.474, "highest_NQR_line_MHz": 0.091}, "Rb": {"Vzz_1e21_V_per_m2": 3.09, "asymmetry": 0.5, "isotope": "87Rb", "quadrupole_coupling_size_MHz": 9.97, "highest_NQR_line_MHz": 5.19}, "Y": {"Vzz_1e21_V_per_m2": 1.53, "asymmetry": 0.52}, "Cl1": {"Vzz_1e21_V_per_m2": 2.79, "asymmetry": 0.49, "Vzz_axis": "towards a neighbouring Y", "isotope": "35Cl", "quadrupole_coupling_size_MHz": 5.51, "highest_NQR_line_MHz": 2.86}, "Cl2": {"Vzz_1e21_V_per_m2": 3.92, "asymmetry": 0.42, "Vzz_axis": "towards a neighbouring Y", "isotope": "35Cl", "quadrupole_coupling_size_MHz": 7.75, "highest_NQR_line_MHz": 3.99}, "Cl3": {"Vzz_1e21_V_per_m2": 3.0, "asymmetry": 0.44, "Vzz_axis": "towards a neighbouring Y", "isotope": "35Cl", "quadrupole_coupling_size_MHz": 5.92, "highest_NQR_line_MHz": 3.05}}}, "ground_state": {"method": "r²SCAN+rVV10", "program": "dft", "energy_above_hull_meV_per_atom": 34, "magnetic_order": "none"}, "notes_on_the_results": {"notes": ["By Löwdin's projections, Cl1's p orbital along the axis of Vzz holds 1.80 electrons, and the two across it 1.89 each on average; Cl2's p orbital along the axis of Vzz holds 1.81 electrons, and the two across it 1.89 each on average; Cl3's p orbital along the axis of Vzz holds 1.81 electrons, and the two across it 1.89 each on average. These counts move charge from anions to cations, so they compare only between sites with like neighbours, and to about 0.03 electron. In our tests an imbalance of under 0.2 electron followed the gradient poorly.", "Where the asymmetry is near 1, Vzz's sign and axis say little."]}, "run_times": {"this_property": ["r²SCAN+rVV10 single point with electric field gradients (20 atoms, 60 k-points): 21 s on 16 vCPUs (Intel Xeon).", "r²SCAN+rVV10 single point (20 atoms, 60 k-points): 23 s on 16 vCPUs (Intel Xeon).", "Together these used 12 vCPU-minutes."]}}